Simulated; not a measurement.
{"formula": "Ca3SeS2", "space_group": "P-3m1", "property": "lattice thermal conductivity", "of": {"temperature_K": 600}, "method": {"name": "the phonons' Boltzmann equation with three-phonon, four-phonon and isotope scattering, and wave-like tunnelling between branches, on forces from r²SCAN", "program": "The DFT code, phono3py 4.13 and FourPhonon 1.3, with our own scripts for the force constants", "known_error": "In our test of r²SCAN near 300 K on 44 crystals that are bonded in three dimensions, it lay typically 13% above single crystals' measured values and 50% above polycrystals', and one in ten was off by a factor of 2."}, "notes": ["Se and S are ordered here on sites with like surroundings, over which a real sample may mix them at random. The conductivity is the ordered model's. Scattering by disorder is left out, so the disordered alloy's may be several times lower, above all where it mixes unlike masses.", "The conductivity is a mean over directions, for the perfect lattice as it is at 0 K, whether or not that survives to this temperature.", "The force constants were fitted to the forces in 124 randomly displaced supercells, with Born charges found by perturbation theory with r²SCAN.", "The strongest bonds set the cubic forces' share, which says little of a loosely held atom.", "The carriers' medians are weighted by the heat that each mode carries, and that of the free path needn't be the product of the other two. These medians follow whichever modes still carry the heat, so more scattering can raise them.", "Branches are counted from the lowest at each wavevector.", "The phonons' mesh has 2,023 wavevectors, and a listed mode's share of the heat is that of all its equivalent wavevectors together. The modes nearest Γ also stand for the longer waves that the mesh misses, so their shares, and those of the lowest frequencies, depend on the mesh. The four-phonon rates are sampled at random, so the lifetime and share of a mode that is scattered mostly that way can be far off.", "Tunnelling between branches is in the conductivity, and is left out of the shares of the heat and of the medians.", "An element's sites are numbered in the order in which the structure lists them.", "Wavevectors q are in the reciprocal axes of the conventional cell.", "The remaining notes are on the crystal's structure and ground state.", "The gap in r²SCAN is typically 20 to 30% too narrow, by our tests."], "values": {"conductivity_W_per_m_K": 4.7, "conductivity_by_axis_W_per_m_K": {"a": 5.0, "b": 5.0, "c": 4.2}, "isotopically_pure_conductivity_W_per_m_K": 4.8, "conductivity_in_100_nm_grains_W_per_m_K": 3.7, "conductivity_by_axis_within_one_100_nm_grain_W_per_m_K": {"a": 4.0, "b": 4.0, "c": 3.1}, "frequency_below_which_heat_is_carried_in_100_nm_grains_cm-1": {"50%": 106, "90%": 193}, "percent_of_heat_by_the_lowest_three_branches_in_100_nm_grains": 55, "lattice_thermal_diffusivity_mm2_per_s": 2.8, "isochoric_heat_capacity_MJ_per_m3_K": 1.69, "heat_carriers": {"median_free_path_nm": 12, "median_speed_km_per_s": 2.7, "median_lifetime_ps": 4.5, "percent_of_heat_capacity_that_carries_half_the_heat": 3.7}, "frequency_below_which_heat_is_carried_cm-1": {"50%": 91, "90%": 175}, "percent_of_heat_by_frequency_cm-1": {"0 to 25": 8, "25 to 50": 18, "50 to 75": 14, "75 to 100": 15, "100 to 125": 15, "125 to 150": 12, "150 to 175": 7, "175 to 200": 3, "200 to 225": 2, "225 to 250": 2, "over 250": 4}, "percent_of_heat_by_branch": {"1": 28, "2": 18, "3": 18, "4": 8, "5": 8, "6": 5, "7 to 18": 16}, "modes_that_carry_the_most_heat": [{"branch": 2, "at": "q = (1/17, 0, 1/7)", "equivalent_wavevectors": 6, "frequency_cm-1": 24, "speed_km_per_s": 3.2, "lifetime_ps": 110, "percent_of_heat": 3.4}, {"branch": 1, "at": "q = (1/17, 0, 1/7)", "equivalent_wavevectors": 6, "frequency_cm-1": 24, "speed_km_per_s": 3.2, "lifetime_ps": 100, "percent_of_heat": 3.0}, {"branch": 1, "at": "q = (1/17, 1/17, 0)", "equivalent_wavevectors": 6, "frequency_cm-1": 32, "speed_km_per_s": 3.3, "lifetime_ps": 84, "percent_of_heat": 2.4}, {"branch": 3, "at": "q = (0, 0, 1/7)", "equivalent_wavevectors": 2, "frequency_cm-1": 28, "speed_km_per_s": 5.8, "lifetime_ps": 52, "percent_of_heat": 1.9}, {"branch": 3, "at": "q = (1/17, 0, 0)", "equivalent_wavevectors": 6, "frequency_cm-1": 33, "speed_km_per_s": 6.0, "lifetime_ps": 12, "percent_of_heat": 1.5}, {"branch": 1, "at": "q = (2/17, 1/17, 1/7)", "equivalent_wavevectors": 12, "frequency_cm-1": 50, "speed_km_per_s": 3.0, "lifetime_ps": 35, "percent_of_heat": 1.3}, {"branch": 1, "at": "q = (1/17, 1/17, 2/7)", "equivalent_wavevectors": 12, "frequency_cm-1": 44, "speed_km_per_s": 3.1, "lifetime_ps": 28, "percent_of_heat": 1.2}, {"branch": 3, "at": "q = (0, 1/17, 1/7)", "equivalent_wavevectors": 6, "frequency_cm-1": 43, "speed_km_per_s": 5.8, "lifetime_ps": 11, "percent_of_heat": 1.1}], "heat_capacity_weighted_anharmonic_linewidth_percent_of_frequency": 2.1, "that_linewidth_without_four_phonon_scattering_percent": 1.0, "cubic_forces_at_classical_thermal_displacements_percent_of_harmonic": 26, "four_phonon_percent_of_heat_carrying_phonons_scattering": 19, "tunnelling_percent_of_conductivity": 5}, "structure": {"cell": {"a": 4.083, "c": 10.008}, "sites": [["Ca", "1a", 0, 0, 0], ["Ca", "2d", "1/3", "2/3", 0.3255], ["Se", "1b", 0, 0, 0.5], ["S", "2d", "1/3", "2/3", 0.8372]], "relaxed_in": "r²SCAN", "starting_structure": "a calculated one from the Open Quantum Materials Database"}, "ground_state": {"method": "r²SCAN", "program": "dft", "energy_above_hull_meV_per_atom": 7, "magnetic_order": "none"}, "notes_on_the_results": {"notes": ["The conductivity would be 37% higher without four-phonon scattering, and 1% lower in the relaxation-time approximation.", "Our own correction for the longest sound waves, which phono3py's mesh samples poorly, gives 6% of the conductivity.", "The grains' walls are taken to scatter every phonon. The conductivity in grains includes 0.25 W/(m K) of tunnelling, which was calculated again with the walls' scattering added to the modes' widths. The values by axis within one grain include tunnelling.", "Tunnelling isn't calculated again for the mean values without four-phonon scattering and with one isotope of each element, but is held at 0.24 W/(m K).", "By the fitted force constants, the lowest optical mode at Γ is 111 cm⁻¹, moving the atoms mostly perpendicular to c, with 42% of its kinetic energy on Se, 41% on Ca (39% on Ca1) and 17% on S; and the lowest mode of the waves that double the cell, at A, is 58 cm⁻¹, moving the atoms mostly perpendicular to c, with 55% of its kinetic energy on Se and 37% on Ca (37% on Ca2). A mode can be low because its atoms are heavy, so these shares needn't show which atom is held most loosely.", "A separate calculation of its harmonic spectrum, by frozen waves, found no imaginary mode at its own wavevectors."]}, "run_times": {"this_property": ["Drawing of randomly displaced supercells: 1 s on 4 vCPUs (Intel Xeon).", "r²SCAN single point, 122 runs: from 11 s (18 atoms, 16 k-points) to 32 s (30 atoms, 12 k-points) on 4 vCPUs (AMD EPYC), summing to 39 min.", "r²SCAN single point, 6 runs: from 10 s (18 atoms, 48 k-points) to 20 s (30 atoms, 36 k-points) on 16 vCPUs (AMD EPYC), summing to 84 s.", "r²SCAN DFPT permittivity and Born charges with their ground state (6 atoms, 72 k-points, further k-points of its own for the field's response): 34 s on 4 vCPUs (AMD EPYC).", "phono3py and FourPhonon, phonon Boltzmann transport with three-phonon scattering and randomly sampled four-phonon processes, after a fit of force constants to given forces (6 atoms, 2,023 three-phonon q-points): 3.1 min on 16 vCPUs (AMD EPYC).", "Together these used 3.8 vCPU-hours."]}}